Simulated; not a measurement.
{"formula": "SrPdSn4", "space_group": "Cmcm", "property": "relaxed structure and formation energy", "method": {"name": "r²SCAN", "program": "dft", "known_error": "On alloys and other crystals with few anions or none in our tests, it missed measured formation enthalpies by 0.05 eV per atom and volumes by 1.5% on average. Its competing phases and elements may have used any of our builds. Put on one zero, their energies agreed within 0.13 meV per atom in nine of ten, but about one magnetic run in fifty ended in another state."}, "notes": ["A learned potential took the relaxation's first steps, and DFT finished it. No distortion of lower symmetry was looked for, except any that an order of spins or orbitals brings, so the crystal may be unstable against one.", "The values with spin–orbit coupling rest on a further run, with no atom moved. All the others leave it out.", "The hull is built from a list of measured and predicted phases of these elements, in the same method. Most of those were relaxed by a learned potential and then loosely by DFT, which in a few left the potential's cell as it was.", "In our tests the cohesive energies of 22 transition metals missed by 0.4 eV per atom on average, and a compound carries its elements' errors in proportion.", "The states at the Fermi level are averaged over about 0.1 eV.", "A label such as Sn1 counts that element's sites, in the structure's order.", "The formation energy is relative to fcc Sr (ferromagnetic in r²SCAN, unlike the real metal; the moments lower that metal by about 8 meV per Sr atom), fcc Pd (ferromagnetic in r²SCAN, unlike the real metal; the moments lower that metal by about 10 meV per Pd atom) and grey Sn.", "Our list of phases has no other structure of this formula, so none was compared.", "r²SCAN puts grey tin, the reference for Sn, about 0.1 eV per atom too far below white tin, the metal (against the real difference in Mehl et al., arXiv:2010.07168). So a metal's formation energy can be about 0.1 eV too high for each Sn atom, as our fit to measured intermetallics also finds, with a wide scatter. That changes its energy above the hull only where elemental Sn is a competing phase."], "structure": {"cell": {"a": 4.575, "b": 18.353, "c": 7.408}, "sites": [["Sr", "4c", 0, 0.3793, 0.25], ["Pd", "4c", 0, 0.7112, 0.25], ["Sn", "4a", 0, 0, 0], ["Sn", "4c", 0, 0.565, 0.25], ["Sn", "8f", 0, 0.1887, 0.0405]], "relaxed_in": "r²SCAN", "before_relaxation": {"source": "a calculated one from the Alexandria database", "space_group": "Cmcm", "cell": {"a": 4.611, "b": 18.388, "c": 7.465}, "sites": [["Sr", "4c", 0, 0.3802, 0.25], ["Pd", "4c", 0, 0.7167, 0.25], ["Sn", "4a", 0, 0, 0], ["Sn", "4c", 0, 0.5683, 0.25], ["Sn", "8f", 0, 0.1872, 0.042]]}}, "values": {"formation_energy_eV_per_atom": -0.426, "energy_above_hull_meV_per_atom": 66, "cohesive_energy_eV_per_atom": 3.58, "band_gap_eV": 0.0, "states_at_fermi_level_per_eV_per_atom": 0.46, "unenhanced_sommerfeld_coefficient_mJ_per_K2_per_mol_of_atoms": 1.08, "density_g_per_cm3": 7.14, "volume_Å3_per_atom": 25.92, "magnetic_order": "none", "formation_energy_with_spin_orbit_eV_per_atom": -0.423, "band_gap_with_spin_orbit_eV": 0.0, "states_at_fermi_level_with_spin_orbit_per_eV_per_atom": 0.45, "dimensions_of_bonding": 3, "is_polar": false, "nearest_neighbours_Å": {"Pd–Sn": 2.68, "Sn–Sn": 3.1, "Sr–Sn": 3.38}, "neighbours": {"Sr": "13 Sn at 3.38 to 3.84 Å and 2 Pd at 3.84 Å", "Pd": "7 Sn (1 at 2.68, 4 at 2.79 and 2 at 2.83 Å)", "Sn1": "6 Sn (4 at 3.18 and 2 at 3.48 Å) and 4 Sr at 3.68 Å", "Sn2": "1 Pd at 2.68 Å, 8 Sn (4 at 3.18 and 4 at 3.58 Å) and 3 Sr (1 at 3.41 and 2 at 3.84 Å)", "Sn3": "3 Pd (2 at 2.79 and 1 at 2.83 Å), 6 Sn at 3.10 to 3.58 Å and 3 Sr (2 at 3.38 and 1 at 3.83 Å)"}, "lowest_mixture_of_other_formulas": [{"formula": "SrPdSn3", "space_group": "I4mm", "share_of_atoms": 0.833, "formation_energy_eV_per_atom": -0.591, "structure_is_from": "the Materials Project"}, {"formula": "Sn", "share_of_atoms": 0.167}], "energy_above_that_mixture_meV_per_atom": 66}, "notes_on_the_results": {"notes": ["The relaxed crystal is itself among the listed phases, one from Alexandria.", "No lower state came from starting with parallel or opposed spins."]}, "run_times": {"relaxation_and_ground_state": ["The learned potential PET-MAD, first guess at the structure, which DFT may not use (12 atoms): 11 s on 4 vCPUs (AMD EPYC).", "r²SCAN single point, 3 runs (12 atoms): from 15 s (135 k-points, light settings) to 23 s (144 k-points, light settings) on 4 vCPUs (AMD EPYC), summing to 55 s.", "r²SCAN single point, 8 runs: from 11 s (12 atoms, 135 k-points, spin-polarised, light settings) to 54 s (24 atoms, 72 k-points, spin-polarised, light settings) on 16 vCPUs (AMD EPYC), summing to 3.0 min.", "r²SCAN relaxation (12 atoms, 120 k-points, 6 steps): 16 s on 16 vCPUs (AMD EPYC).", "r²SCAN single point with band energies (12 atoms, 162 k-points, bands at 152 k-points): 25 s on 16 vCPUs (AMD EPYC).", "r²SCAN single point with density of states (12 atoms, 80 k-points, 640-point k-mesh for the density of states): 18 s on 16 vCPUs (AMD EPYC).", "r²SCAN+SOC single point with density of states (12 atoms, 80 k-points, 640-point k-mesh for the density of states): 44 s on 16 vCPUs (AMD EPYC).", "Together these used 79 vCPU-minutes."]}}